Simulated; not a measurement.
{"formula": "Cs3As", "space_group": "P6_3cm", "property": "the gap and the moments in a hybrid functional", "method": {"name": "a hybrid functional, starting from the crystal as relaxed in r²SCAN+rVV10", "program": "dft", "settings": {"hybrid": "r2SCAN0"}, "run_in": "r²SCAN0", "as_run": ["The DFT code calculated the crystal as relaxed in r²SCAN+rVV10, with no atom moved, in r²SCAN0, which has 25% exact exchange at every range, with the rest of exchange and correlation from r²SCAN."], "in_general": "Bands and any moments are made self-consistent in the hybrid from the ground state's magnetic order, with atoms held and without spin–orbit coupling. The less a crystal screens, the more exact exchange it needs. In our tests against 125 nonmagnetic solids' measured gaps, HSE06 was mostly nearer where PBE0 gave under 5 eV, which averaged 0.5 too wide. PBE0 was nearer above. Beyond 6.5 eV both fell short. The DFT code gives the levels and the moments, and our own scripts find the band edges among them."}, "notes": ["The DFT code calculated the crystal as relaxed in r²SCAN+rVV10, with no atom moved, in r²SCAN0, which has 25% exact exchange at every range, with the rest of exchange and correlation from r²SCAN."], "structure": {"cell": {"a": 10.652, "c": 11.097}, "sites": [["Cs", "2a", 0, 0, 0], ["Cs", "4b", "1/3", "2/3", 0.1554], ["Cs", "6c", 0.29, 0, 0.2556], ["Cs", "6c", 0.3705, 0, 0.926], ["As", "6c", 0.3271, 0, 0.5894]], "relaxed_in": "r²SCAN+rVV10", "starting_structure": "a measured one from the Crystallography Open Database"}, "values": {"band_gap_by_r²SCAN0_in_eV": 1.42}, "notes_on_the_results": {"notes": ["Band gap (r²SCAN0): 1.42 eV, indirect, from M to Γ. The least direct gap is 1.46 eV, at Γ. r²SCAN+rVV10's own gap is 0.39 eV, from a point near k = (0.25, 0, 0) to Γ, and its least direct gap is 0.40 eV. Here k is in the reciprocal axes of the conventional cell."]}, "run_times": {"this_calculation": ["r²SCAN0 single point (24 atoms, 2×2×2 k-mesh): 15 s on 32 vCPUs (AMD EPYC).", "r²SCAN0 single point with band energies (24 atoms, 2×2×2 k-mesh, bands at 4 k-points): 35 s on 32 vCPUs (AMD EPYC).", "Together these used 27 vCPU-minutes."]}}